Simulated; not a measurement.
{"formula": "UO3", "space_group": "P2_1/m", "property": "relaxed structure and ground state", "method": {"name": "LAK", "program": "VASP 6.6.1", "in_general": "The crystal is relaxed with density functional theory in VASP, a plane-wave PAW code, using LAK, a meta-GGA functional, with spin. DFT starts from a learned potential's guess (PET-MAD or PET-OMat) where that lies near the starting structure, and from the starting structure too where the guess goes far. A few collinear magnetic orders are tried wherever a moment survives, and the relaxation keeps the starting symmetry unless such an order lowers it. All this is at 0 K, for perfectly ordered crystals, without zero-point energy, spin–orbit coupling, a Hubbard U or long-range dispersion forces. VASP gives the energies, forces and stresses, and our own optimiser moves the atoms and the cell, with the stress corrected for the finite cutoff."}, "notes": ["Uranium has no stable isotope, so this crystal is radioactive."], "structure": {"cell": {"a": 4.127, "b": 14.283, "c": 10.71, "beta": 92.15}, "sites": [["U", "2a", 0, 0, 0], ["U", "2e", 0.061, 0.25, 0.3136], ["U", "2e", 0.2219, 0.25, 0.8091], ["U", "4f", 0.4465, 0.519, 0.6935], ["O", "2d", 0.5, 0, 0.5], ["O", "2e", 0.0457, 0.25, 0.1468], ["O", "2e", 0.0868, 0.25, 0.4795], ["O", "2e", 0.5386, 0.25, 0.9273], ["O", "2e", 0.8648, 0.25, 0.7093], ["O", "4f", 0.002, 0.1167, 0.9304], ["O", "4f", 0.0503, 0.0464, 0.2717], ["O", "4f", 0.392, 0.116, 0.7144], ["O", "4f", 0.4418, 0.6598, 0.6764], ["O", "4f", 0.469, 0.5288, 0.8919]], "relaxed_in": "LAK", "starting_structure": "a calculated one from the Materials Project", "before_relaxation": {"space_group": "P2_1", "cell": {"a": 4.075, "b": 14.51, "c": 10.486, "beta": 97.48}, "sites": [["U", "2a", 0.0026, 0, 0.0014], ["U", "2a", 0.1602, 0.2358, 0.343], ["U", "2a", 0.2017, 0.252, 0.8015], ["U", "2a", 0.3447, 0.516, 0.6656], ["U", "2a", 0.3854, 0.9759, 0.6992], ["O", "2a", 0.0043, 0.3843, 0.9243], ["O", "2a", 0.0177, 0.1187, 0.939], ["O", "2a", 0.0927, 0.455, 0.2278], ["O", "2a", 0.0971, 0.2404, 0.1706], ["O", "2a", 0.1527, 0.0534, 0.3279], ["O", "2a", 0.1982, 0.7441, 0.2976], ["O", "2a", 0.2248, 0.2359, 0.516], ["O", "2a", 0.2964, 0.496, 0.472], ["O", "2a", 0.3094, 0.3791, 0.7009], ["O", "2a", 0.3385, 0.6628, 0.6505], ["O", "2a", 0.3519, 0.1046, 0.7177], ["O", "2a", 0.3561, 0.8448, 0.6577], ["O", "2a", 0.4229, 0.5304, 0.8604], ["O", "2a", 0.4525, 0.7546, 0.0733], ["O", "2a", 0.4613, 0.9755, 0.9102]]}}, "values": {"volume_Å3_per_atom": 15.77, "density_g_per_cm3": 7.53, "formation_energy_eV_per_atom": -3.291, "band_gap_eV": 1.82, "least_direct_gap_eV": 1.82, "magnetic_order": "none"}, "notes_on_the_results": {"notes": ["Relaxed UO₃: space group P2_1/m, 40 atoms in the primitive cell, 15.77 Å³ per atom, 7.53 g/cm³", "The crystal began in space group P2_1 with 40 atoms in the primitive cell, and ended within 0.03 Å of this higher symmetry.", "Neighbours: U1 and U2 have 8 O (2 at 1.78 to 1.83, 4 at 2.33 to 2.47 and 2 at 2.94 to 2.98 Å, the nearest two 179 to 180° apart). U3 has 6 O (2 at 1.78 to 1.79 and 4 at 2.29 to 2.49 Å, the nearest two 172° apart) [1 more O at 2.90 Å]. U4 has 6 O at 1.95 to 2.13 Å [UO₆ octahedron, angles 79 to 109°]. O1 has 2 U at 2.11 Å (180° apart). O2, O3, O4 and O5 have 1 U at 1.78 to 1.79 Å. O6 and O8 have 2 U (1 at 1.83 to 1.95 and 1 at 2.29 to 2.49 Å) (156° apart). O7 has 4 U (2 at 2.13, 1 at 2.94 and 1 at 2.98 Å, the nearest two 151° apart). O9 has 3 U (1 at 2.02, 1 at 2.42 and 1 at 2.45 Å). O10 has 3 U (1 at 2.13, 1 at 2.33 and 1 at 2.47 Å). The shortest U–U distance is 3.83 Å.", "DFT ends in this structure both from the starting structure and from a learned potential's guess.", "Formation energy: −3.291 eV per atom, from distorted γ-U (space group Fmmm, antiferromagnetic in LAK, unlike the real metal; LAK puts this form 40 meV per atom lower than α-U) and O₂ molecules.", "Magnetism: no moments survive from a start with parallel spins.", "Band gap (LAK): 1.82 eV, direct, at Γ. The conduction bands are as low at the zone-boundary point k = (0, 0, 0.5), to within 0.01 eV. Spin–orbit coupling, which is left out, may narrow this gap, as it does those of UO₃'s forms by 0.4 to 1.0 eV (Wei et al., 2025). Here k is in the reciprocal axes of the conventional cell."]}, "run_times": {"this_calculation": ["The learned potential PET-OMat, first guess at the structure, which DFT may not use (40 atoms): 12 s on 4 vCPUs (Intel Xeon).", "VASP, LAK single point, 2 runs (40 atoms, 8 k-points, spin-polarised, light settings): 9.5 to 12 min each on 16 vCPUs.", "The learned potential PET-OMat, finite-difference Hessian to precondition DFT's relaxation, 5 runs (40 atoms): 19 to 30 s each on 4 vCPUs, summing to 1.9 min.", "VASP, LAK relaxation, 4 runs (40 atoms): from 11 min (6 k-points, 3 steps) to 4.1 h (8 k-points, 21 steps) on 16 vCPUs, summing to 7.3 h.", "VASP, LAK relaxation (40 atoms, 40 k-points, 3 steps): 29 min on 32 vCPUs (Intel Xeon).", "VASP, LAK single point with band energies (40 atoms, 20 k-points, bands at 54 k-points): 36 min on 16 vCPUs (Intel Xeon).", "Together these used 147 vCPU-hours."]}}